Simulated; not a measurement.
{"material": "amorphous SiO₂/largely crystalline HfO₂ with an oxide layer of 75% Dy and 25% Nb", "family": "dipole layers between amorphous silica and largely crystalline hafnia", "design": {"dopant": "Dy", "codopant": "Nb", "share": 25}, "added_cations_1e14_per_cm2": {"Dy": 5.44, "Nb": 1.81}, "method": "Learned potentials made this structure. NEP89 quenched the two films, and PET-MAD relaxed them, and then, with every mass set to 25 u, melted the middle of the stack at 5000 K, held it at 3200 K for 4.5 ps, cooled it to 1400 K in 9 ps and then to 100 K, and relaxed it. r²SCAN in our DFT code at 500 eV (PAW, Γ point, dipole correction) then relaxed it for up to 12 steps, towards 0.12 eV/Å. Atoms tagged 0 stayed where the potentials put them, and those tagged 2 moved as one body. The undoped stacks' and crystalline oxides' values were calculated beforehand in our DFT code, with the same PAW files. A threshold shift is the vacuum step of a blank, which is the same stack with a layer of HfO₂, less this stack's. The learned potential is poor for open 4f shells, so it melted Y in place of Dy, and only the DFT relaxation tells the two apart. There Dy is trivalent, with its 4f electrons held in the core, so their levels are left out of the gap.", "check_against_measurements": "This method missed its check: for six elements, differences between mean shifts were 0.32 V off, where 0.25 was allowed and predicting no change gives 0.44. That supports a large change's direction, and not its size. The other quantities are unchecked. Measured with Dy alone, in other stacks: about −0.25 V from a 1 nm cap, of which an unknown share reached the interface (Van Elshocht et al., Journal of Vacuum Science and Technology B 27, 209, 2009). No measured shift was compared for Nb.", "limits": "There is no silicon channel, gate metal or fixed charge, and the layer was put at the interface by hand. The potentials have no explicit long-range electrostatics. PET-MAD's energies favour large dipoles more than r²SCAN's do, so it probably exaggerates differences between layers. The slab's free faces can set its gap. The melt's height is fixed by an assumed volume for each oxide, which the added thickness mostly repeats.", "note": "This is one small glass. Its step scatters from glass to glass by 0.6 to 1.2 V, depending on the layer, so only the mean of many is a prediction. A state's shares are as our DFT code divides it among the atoms, and another division would give other shares.", "caution": "Some of these results are doubtful; see the notes after them.", "zero_of_the_shifts": "The blank only adds HfO₂ to HfO₂, which should shift nothing, yet its vacuum step lies 0.26 ± 0.05 V from that of the stack with no layer, for an unknown cause. So the zero of these shifts is unsure by about that much, and those from the blank were mostly more negative than the measured ones.", "threshold_shift_of_all_cells_V": {"mean": -0.32, "standard_error": 0.066, "cells": 128, "mean_from_the_stack_with_no_layer": -0.056}, "r2SCAN": {"vacuum_step_hafnia_less_silica_eV": -1.648, "slab_gap_eV": 3.769, "highest_filled_state_shares": {"O": 0.95, "Si": 0.04, "Hf": 0.0, "Dy": 0.01, "Nb": 0.0}, "lowest_empty_state_shares": {"O": 0.33, "Si": 0.01, "Hf": 0.05, "Dy": 0.02, "Nb": 0.59}, "threshold_shift_V": 0.104, "largest_force_left_eV_per_angstrom": 0.489, "dopants": {"Dy": {"effective_coordination_number": 5.07, "oxygen_bond_angstrom": 2.247, "share_of_its_oxygens_on_Si": 0.33, "share_of_its_oxygens_on_Hf": 0.56}, "Nb": {"effective_coordination_number": 4.8, "oxygen_bond_angstrom": 1.929, "share_of_its_oxygens_on_Si": 0.18, "share_of_its_oxygens_on_Hf": 0.64}}, "Si_O_Si_bridges": 44, "oxygens_on_one_Si": 8, "O_O_bonds": 0}, "structure_from_the_learned_potentials": {"cell_angstrom": [10.5, 10.5, 29.0], "elements": "O Si Si Si O O O Si O O O O O O O Si O O Si Si O O Si O O Si O O Si O Si O Si O Si O O O Si O O O O O Si Si O O O Si O O O O Si O O Si O O O O O Si O Si O Si Si Si O O O O O Hf O Hf O O Hf Hf Hf Hf Hf O O O Hf O O O O Hf O Hf O O O O O O O O O O O O O Hf O Hf Hf O Hf Hf O O O O Hf Hf O O O Hf O O Hf O Hf Hf Hf O O O Hf O O O O Hf O O O O O O O Dy Dy O Dy O Nb O Dy O Dy Nb O Dy O O O O", "tags": "1110101001101010110001001000111010000111111011110110101010000101001110101111211111112121212222212212122212221221222111112111222111222211221221211111111111111111111111", "positions_angstrom": [[2.459, 8.722, 11.703], [7.233, 9.588, 10.175], [3.532, 7.777, 12.453], [6.634, 8.382, 7.266], [4.502, 0.212, 13.099], [3.826, 2.789, 8.581], [8.137, 0.381, 9.867], [9.465, 2.589, 8.033], [0.504, 2.255, 7.57], [8.455, 7.159, 16.01], [0.833, 4.913, 12.434], [0.215, 10.23, 7.527], [7.763, 8.287, 10.998], [9.564, 5.928, 5.846], [6.281, 10.274, 11.307], [0.152, 10.073, 5.892], [1.471, 7.012, 16.259], [2.231, 1.138, 12.421], [8.408, 1.641, 5.597], [4.251, 2.934, 7.041], [5.741, 6.997, 7.268], [8.159, 4.697, 16.474], [5.97, 5.375, 7.189], [7.142, 5.053, 6.125], [6.64, 5.677, 11.24], [5.689, 0.572, 5.859], [8.088, 7.968, 6.722], [10.138, 7.206, 8.157], [3.81, 1.535, 12.482], [0.579, 5.129, 9.836], [6.365, 4.43, 10.191], [8.391, 1.663, 7.232], [3.809, 3.05, 10.148], [6.766, 9.087, 8.708], [2.854, 0.858, 5.904], [1.548, 0.157, 5.232], [4.211, 0.313, 5.189], [1.376, 0.82, 9.75], [10.284, 6.547, 9.662], [3.289, 6.213, 12.504], [4.815, 4.236, 10.65], [0.648, 8.027, 13.373], [2.407, 3.602, 10.607], [4.683, 4.481, 6.742], [0.836, 8.639, 11.908], [5.33, 7.946, 14.786], [8.551, 9.971, 15.171], [9.333, 2.471, 9.612], [3.076, 2.492, 5.979], [8.208, 1.846, 10.632], [8.813, 6.114, 10.185], [6.43, 4.784, 8.624], [0.285, 7.766, 10.644], [9.149, 4.119, 7.637], [7.923, 6.719, 11.377], [2.651, 0.53, 7.515], [3.741, 8.125, 14.112], [9.586, 7.378, 6.623], [9.504, 0.503, 5.198], [8.792, 3.213, 5.198], [6.974, 1.133, 5.008], [4.218, 1.692, 10.903], [6.045, 9.573, 6.353], [5.546, 9.615, 12.564], [5.433, 1.809, 6.895], [8.686, 4.574, 6.143], [4.138, 2.856, 13.285], [1.066, 1.113, 11.308], [0.963, 4.101, 11.106], [1.196, 0.878, 8.149], [8.421, 1.588, 12.179], [10.424, 8.464, 5.726], [9.93, 2.654, 18.223], [1.346, 2.802, 20.35], [6.784, 2.865, 18.435], [8.722, 9.005, 16.768], [10.15, 1.364, 22.177], [9.951, 3.739, 16.279], [6.472, 0.357, 18.653], [1.214, 10.446, 19.743], [8.271, 1.47, 18.875], [8.386, 6.183, 17.901], [10.061, 9.24, 19.845], [6.875, 9.234, 19.871], [6.65, 5.144, 23.565], [1.296, 7.953, 20.257], [4.902, 9.096, 23.93], [3.431, 5.02, 14.993], [4.902, 7.728, 22.459], [9.951, 5.095, 14.731], [3.146, 3.893, 21.979], [6.65, 6.611, 22.171], [10.154, 3.893, 21.982], [10.15, 5.142, 23.568], [3.148, 1.364, 22.174], [10.231, 4.032, 19.821], [4.897, 3.846, 23.93], [1.403, 9.092, 23.931], [8.436, 0.044, 20.321], [10.149, 6.612, 22.175], [4.951, 8.374, 20.111], [1.402, 3.845, 23.942], [1.399, 1.035, 23.992], [8.4, 1.038, 23.991], [3.089, 2.855, 18.402], [8.396, 6.29, 23.989], [6.657, 3.891, 21.982], [4.901, 1.036, 23.984], [1.429, 5.32, 19.835], [4.901, 2.477, 22.458], [6.658, 9.14, 21.976], [3.104, 4.18, 19.914], [1.4, 7.727, 22.457], [1.399, 6.289, 23.989], [8.401, 7.729, 22.457], [1.273, 6.714, 18.269], [6.202, 9.067, 13.961], [3.664, 0.269, 18.675], [1.532, 3.332, 16.327], [2.878, 8.1, 18.253], [10.15, 10.389, 23.562], [2.924, 9.34, 19.855], [3.224, 5.387, 17.857], [7.246, 8.252, 18.075], [3.152, 6.613, 22.175], [6.652, 10.392, 23.561], [10.152, 9.141, 21.975], [9.469, 10.427, 18.062], [6.598, 4.305, 19.855], [8.414, 7.984, 20.382], [1.399, 2.48, 22.466], [8.402, 2.481, 22.464], [3.149, 10.388, 23.561], [8.405, 3.847, 23.94], [9.554, 2.171, 15.321], [8.496, 2.749, 20.397], [3.149, 5.141, 23.566], [6.654, 1.363, 22.171], [4.916, 2.708, 20.266], [4.902, 6.289, 23.992], [8.404, 9.095, 23.932], [4.956, 1.808, 18.405], [3.149, 9.14, 21.974], [8.485, 5.205, 19.779], [4.917, 8.21, 16.321], [8.41, 6.616, 12.906], [7.052, 3.01, 10.472], [6.515, 5.612, 18.247], [7.106, 4.324, 13.898], [1.386, 6.061, 14.09], [2.657, 8.829, 16.086], [0.242, 10.241, 11.864], [4.943, 4.808, 13.229], [10.308, 5.227, 17.921], [3.281, 3.968, 16.509], [5.987, 6.503, 14.524], [1.4, 1.34, 18.037], [1.552, 0.016, 16.434], [9.474, 0.766, 13.81], [8.076, 5.661, 14.582], [0.352, 2.563, 11.491], [4.906, 6.982, 18.28], [4.956, 8.246, 11.872], [4.788, 5.321, 20.049], [10.028, 7.864, 18.198], [4.679, 2.725, 16.541]]}, "structure_after_r2SCAN": {"cell_angstrom": [10.5, 10.5, 29.0], "elements": "O Si Si Si O O O Si O O O O O O O Si O O Si Si O O Si O O Si O O Si O Si O Si O Si O O O Si O O O O O Si Si O O O Si O O O O Si O O Si O O O O O Si O Si O Si Si Si O O O O O Hf O Hf O O Hf Hf Hf Hf Hf O O O Hf O O O O Hf O Hf O O O O O O O O O O O O O Hf O Hf Hf O Hf Hf O O O O Hf Hf O O O Hf O O Hf O Hf Hf Hf O O O Hf O O O O Hf O O O O O O O Dy Dy O Dy O Nb O Dy O Dy Nb O Dy O O O O", "tags": "1110101001101010110001001000111010000111111011110110101010000101001110101111211111112121212222212212122212221221222111112111222111222211221221211111111111111111111111", "positions_angstrom": [[2.239, 8.813, 11.415], [7.148, 9.68, 10.173], [3.266, 7.816, 12.152], [6.634, 8.382, 7.266], [4.353, 0.278, 13.107], [3.826, 2.789, 8.581], [7.96, 0.524, 9.883], [9.465, 2.589, 8.033], [0.504, 2.255, 7.57], [7.734, 7.275, 15.712], [0.429, 4.936, 12.217], [0.215, 10.23, 7.527], [7.783, 8.397, 10.93], [9.564, 5.928, 5.846], [6.2, 10.284, 11.369], [0.152, 10.073, 5.892], [0.735, 7.121, 15.944], [1.962, 0.929, 12.507], [8.408, 1.641, 5.597], [4.251, 2.934, 7.041], [5.741, 6.997, 7.268], [7.41, 4.808, 16.167], [5.97, 5.375, 7.189], [7.142, 5.053, 6.125], [6.424, 5.898, 11.052], [5.689, 0.572, 5.859], [8.088, 7.968, 6.722], [10.138, 7.206, 8.157], [3.497, 1.506, 12.514], [0.457, 5.079, 9.653], [6.351, 4.491, 10.202], [8.391, 1.663, 7.232], [3.717, 3.066, 10.139], [6.766, 9.087, 8.708], [2.854, 0.858, 5.904], [1.548, 0.157, 5.232], [4.211, 0.313, 5.189], [1.411, 0.79, 9.728], [10.161, 6.491, 9.614], [2.993, 6.267, 12.094], [4.836, 4.115, 10.697], [0.563, 8.232, 13.303], [2.418, 3.868, 10.561], [4.683, 4.481, 6.742], [0.65, 8.706, 11.762], [4.762, 7.918, 14.644], [8.403, 9.848, 14.682], [9.353, 2.469, 9.608], [3.076, 2.492, 5.979], [8.238, 1.934, 10.695], [8.675, 6.094, 10.122], [6.43, 4.784, 8.624], [0.1, 7.648, 10.681], [9.149, 4.119, 7.637], [7.768, 6.819, 11.245], [2.651, 0.53, 7.515], [3.303, 8.143, 13.815], [9.586, 7.378, 6.623], [9.504, 0.503, 5.198], [8.792, 3.213, 5.198], [6.974, 1.133, 5.008], [3.884, 1.673, 10.93], [6.045, 9.573, 6.353], [5.346, 9.639, 12.552], [5.433, 1.809, 6.895], [8.686, 4.574, 6.143], [3.643, 2.869, 13.291], [0.939, 1.046, 11.239], [0.872, 4.124, 10.944], [1.196, 0.878, 8.149], [8.61, 1.66, 12.204], [10.424, 8.464, 5.726], [9.223, 2.831, 18.003], [0.574, 3.059, 20.039], [5.986, 3.036, 18.076], [8.019, 9.138, 16.365], [9.341, 1.627, 21.819], [9.209, 3.853, 16.08], [5.668, 0.537, 18.292], [0.416, 10.667, 19.251], [7.484, 1.68, 18.512], [7.562, 6.375, 17.596], [9.264, 9.475, 19.476], [6.074, 9.425, 19.486], [5.841, 5.406, 23.208], [0.492, 8.201, 19.899], [4.092, 9.358, 23.572], [2.731, 5.174, 14.685], [4.092, 7.99, 22.102], [9.349, 5.123, 14.519], [2.336, 4.155, 21.622], [5.84, 6.873, 21.813], [9.344, 4.155, 21.625], [9.34, 5.404, 23.211], [2.339, 1.626, 21.817], [9.456, 4.257, 19.51], [4.088, 4.108, 23.572], [0.593, 9.354, 23.574], [7.639, 0.257, 19.936], [9.34, 6.874, 21.818], [4.134, 8.595, 19.765], [0.593, 4.107, 23.584], [0.59, 1.297, 23.634], [7.59, 1.301, 23.633], [2.25, 2.984, 18.03], [7.587, 6.552, 23.631], [5.848, 4.153, 21.625], [4.092, 1.299, 23.626], [0.654, 5.551, 19.515], [4.091, 2.74, 22.101], [5.848, 9.403, 21.619], [2.29, 4.339, 19.545], [0.59, 7.989, 22.099], [0.59, 6.551, 23.632], [7.591, 7.991, 22.1], [0.488, 6.917, 17.946], [5.819, 8.996, 13.999], [2.845, 0.426, 18.198], [0.789, 3.459, 15.935], [2.058, 8.312, 17.86], [9.341, 10.651, 23.205], [2.117, 9.559, 19.453], [2.425, 5.528, 17.551], [6.473, 8.404, 17.737], [2.342, 6.875, 21.817], [5.843, 10.654, 23.204], [9.343, 9.403, 21.618], [8.685, 10.626, 17.664], [5.807, 4.473, 19.498], [7.635, 8.204, 20.016], [0.59, 2.742, 22.108], [7.593, 2.744, 22.106], [2.34, 10.65, 23.204], [7.596, 4.109, 23.583], [8.915, 2.1, 15.428], [7.652, 2.971, 20.04], [2.34, 5.403, 23.209], [5.844, 1.625, 21.814], [4.095, 2.887, 19.898], [4.092, 6.551, 23.634], [7.594, 9.357, 23.575], [4.15, 1.972, 18.049], [2.34, 9.402, 21.617], [7.676, 5.414, 19.449], [4.148, 8.224, 16.094], [8.15, 6.716, 12.805], [7.157, 3.165, 10.582], [5.71, 5.759, 17.876], [6.586, 4.413, 13.475], [0.762, 6.094, 13.874], [1.897, 8.887, 15.534], [-0.003, 10.229, 11.625], [4.407, 4.827, 13.011], [9.52, 5.419, 17.619], [2.524, 4.118, 16.193], [5.392, 6.458, 14.386], [0.553, 1.44, 17.447], [0.775, 0.187, 15.7], [9.649, 0.802, 13.928], [7.461, 5.72, 14.328], [0.462, 2.573, 11.361], [4.07, 7.108, 18.035], [4.739, 8.337, 11.751], [3.994, 5.489, 19.718], [9.267, 8.097, 17.813], [3.945, 2.923, 16.228]]}, "notes_on_the_results": {"known_limit": "Where our DFT code holds a lanthanide's 4f shell in the core, it uses pslibrary's PAW files with an added f projector. That projector was set by agreement with VASP, so a repeat in VASP isn't wholly independent. "}, "run_times": ["melt and quench of 2 cells with the learned potential PET-MAD, 64 runs (166 atoms): 2,020 to 5,031 s each on 4 vCPUs (AMD EPYC, Intel Xeon).", "r²SCAN relaxation in our DFT code, 128 runs (166 atoms): 117 to 952 s each on 16 vCPUs (AMD EPYC, Intel Xeon).", "HSE06 single point in our DFT code, 4 runs (166 atoms): 514 to 1,185 s each on 16 vCPUs (AMD EPYC, Intel Xeon)."]}